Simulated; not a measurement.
{"formula": "NiAl2S4", "space_group": "Imma", "property": "electric field gradients and quadrupole couplings", "method": {"name": "r²SCAN", "program": "our DFT code", "known_error": "In our tests on 74 crystals, none a known magnet or with a U, 83 quadrupole couplings lay typically 10% from the measured ones, but small ones can be far off, and in four salts with nearly degenerate d orbitals Fe's Mössbauer splittings were mostly 1.6 to 3 times too large."}, "notes": ["The gradients are for atoms at rest. Vzz is the tensor's principal value of largest size. A coupling is the size of eQVzz/h, for the isotope's tabulated quadrupole moment Q (Stone, IAEA, INDC(NDS)-0833, 2021). A site's number counts its element's sites in the structure's order.", "The gradient at Ni is less sure than the known error says. In our repeats of gradients over 0.3 × 10²¹ V/m² that passed our other checks, our DFT code's and VASP's sizes differed by over a quarter at 17 of 48 sites of Ni and 12 of 44 of Ir, against 4% of all others.", "The gradients are those of the magnetic state, whose order, uneven filling of the orbitals or slight distortion can give a site a gradient or an asymmetry that the structure's symmetry forbids. Where it makes a site's atoms differ, the largest is given. An NQR line leaves out the hyperfine field of that order, which would split it.", "The remaining notes are on the crystal's structure and ground state.", "r²SCAN can choose the wrong magnetic order, or give one to a crystal that really has none."], "caution": "Some of these results are doubtful; see the notes after them.", "structure": {"cell": {"a": 6.957, "b": 7.23, "c": 9.727}, "sites": [["Ni", "4e", 0, 0.25, 0.6376], ["Al", "4a", 0, 0, 0], ["Al", "4c", 0.25, 0.25, 0.25], ["S", "8h", 0, 0.0236, 0.2467], ["S", "8i", 0.2345, 0.25, 0.0027]], "relaxed_in": "r²SCAN", "starting_structure": "a guess, made by putting other elements into another crystal's structure, and relaxing or resizing it with learned potentials"}, "values": {"sites": {"Ni": {"Vzz_1e21_V_per_m2": 6.52, "asymmetry": 0.29, "isotope": "61Ni", "quadrupole_coupling_size_MHz": 25.6, "highest_NQR_line_MHz": 13.0}, "Al1": {"Vzz_1e21_V_per_m2": 0.32, "asymmetry": 0.9, "Vzz_axis": "along a", "isotope": "27Al", "quadrupole_coupling_size_MHz": 1.13, "highest_NQR_line_MHz": 0.303}, "Al2": {"Vzz_1e21_V_per_m2": 0.171, "asymmetry": 0.39, "Vzz_axis": "towards a neighbouring S", "isotope": "27Al", "quadrupole_coupling_size_MHz": 0.607, "highest_NQR_line_MHz": 0.177}, "S1": {"Vzz_1e21_V_per_m2": 2.56, "asymmetry": 0.01, "isotope": "33S", "quadrupole_coupling_size_MHz": 4.3, "highest_NQR_line_MHz": 2.15}, "S2": {"Vzz_1e21_V_per_m2": 4.05, "asymmetry": 0.27, "isotope": "33S", "quadrupole_coupling_size_MHz": 6.8, "highest_NQR_line_MHz": 3.44}}}, "ground_state": {"method": "r²SCAN", "program": "our DFT code", "energy_above_hull_meV_per_atom": 28, "magnetic_order": "antiferromagnetic", "kind_of_order_is_decided_in_this_method": false}, "notes_on_the_results": {"notes": ["By Löwdin's projections, Al1's p orbital along the axis of Vzz holds 0.56 electrons, and the two across it 0.57 each on average; Al2's p orbital along the axis of Vzz holds 0.57 electrons, and the two across it 0.57 each on average. These counts move charge from anions to cations, so they compare only between sites with like neighbours, and to about 0.03 electron. In our tests an imbalance of under 0.2 electron followed the gradient poorly.", "Where the asymmetry is near 1, Vzz's sign and axis say little.", "The remaining notes are on the crystal's structure and ground state.", "The crystal's relaxation began in space group Fd-3m with 14 atoms in the primitive cell, and didn't keep that symmetry.", "The magnetic order is undecided, since the states that were compared may fill their orbitals differently.", "Without a U, the gap in r²SCAN of a compound with moments on an open d shell can be several times too narrow."]}, "run_times": {"this_property": ["Our DFT code, r²SCAN single point with electric field gradients (28 atoms, 90 k-points, spin-polarised): 23 s on 16 vCPUs (AMD EPYC).", "Our DFT code, r²SCAN single point (28 atoms, 90 k-points, spin-polarised): 25 s on 16 vCPUs (AMD EPYC).", "Together these used 13 vCPU-minutes."]}}